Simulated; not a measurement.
{"formula": "C9H14Br5Cu2N", "space_group": "P-1", "property": "band gap", "method": {"name": "HSE06, without phonons or spin–orbit coupling", "program": "dft", "known_error": "In our tests on 44 magnetic insulators of 3d metals, HSE06 missed the measured gap, mostly an edge of absorption, by 0.7 eV on average, and was usually too wide."}, "notes": ["Coordinates of k are in the reciprocal axes of the conventional cell.", "The remaining notes are on the crystal's structure and ground state.", "r²SCAN binds monovalent Cu in halides too weakly against divalent Cu and the metal, by 0.3 to 0.5 eV for each Cu atom in our tests against measurement. So it makes the real CuCl, CuBr and CuI unstable, and halides with less Cu too stable.", "r²SCAN+rVV10 can choose the wrong magnetic order, or give one to a crystal that really has none."], "values": {"band_gap_eV": 1.97, "gap_type": "indirect, but nearly direct", "valence_top_at": "Γ", "conduction_bottom_at": "zone-boundary point k = (0, 0.5, 0)", "least_direct_gap_eV": 1.99, "least_direct_gap_at": "Γ", "sizes_of_the_largest_moments_within_atomic_spheres_μB": {"Cu": 0.56, "Br": 0.16}}, "structure": {"cell": {"a": 6.332, "b": 11.656, "c": 12.135, "alpha": 108.37, "beta": 100.43, "gamma": 102.5}, "sites": [["N", "2i", 0.0232, 0.3676, 0.2142], ["H", "2i", 0.1005, 0.477, 0.1085], ["H", "2i", 0.1173, 0.4962, 0.8215], ["H", "2i", 0.1179, 0.1961, 0.3052], ["H", "2i", 0.144, 0.3091, 0.0001], ["H", "2i", 0.1413, 0.5425, 0.3612], ["H", "2i", 0.133, 0.7203, 0.6793], ["H", "2i", 0.1735, 0.637, 0.9495], ["H", "2i", 0.2456, 0.4194, 0.3867], ["H", "2i", 0.2371, 0.5986, 0.7063], ["H", "2i", 0.2576, 0.0196, 0.2132], ["H", "2i", 0.2882, 0.1351, 0.912], ["H", "2i", 0.3077, 0.7499, 0.8248], ["H", "2i", 0.3498, 0.4941, 0.2909], ["H", "2i", 0.3367, -0.0162, 0.0149], ["Cu", "2i", 0.1464, 0.8892, 0.4423], ["Cu", "2i", 0.459, 0.2574, 0.6658], ["C", "2i", 0.0467, 0.5678, 0.8692], ["C", "2i", 0.1129, 0.2616, 0.1566], ["C", "2i", 0.1506, 0.1824, 0.218], ["C", "2i", 0.1655, 0.2465, 0.0477], ["C", "2i", 0.1791, 0.6797, 0.746], ["C", "2i", 0.2047, 0.4636, 0.3222], ["C", "2i", 0.2328, 0.083, 0.1666], ["C", "2i", 0.2497, 0.147, 0.9977], ["C", "2i", 0.2798, 0.0643, 0.0559], ["Br", "2i", 0.138, 0.0259, 0.6416], ["Br", "2i", 0.1677, 0.3256, 0.5684], ["Br", "2i", 0.2087, 0.7922, 0.2484], ["Br", "2i", 0.4622, 0.3842, 0.8625], ["Br", "2i", 0.4665, 0.8361, 0.5296]], "relaxed_in": "r²SCAN+rVV10", "starting_structure": "a measured one from the Crystallography Open Database"}, "ground_state": {"method": "r²SCAN+rVV10", "program": "dft", "energy_above_hull_meV_per_atom": 123, "band_gap_eV": 0.75, "magnetic_order": "antiferromagnetic"}, "notes_on_the_results": {"notes": ["At their nearest, the two edges' k-points lie 0.30 Å⁻¹ apart.", "The remaining notes are on the crystal's structure and ground state.", "Its volume ends 5% smaller than in the measured structure from which it began. The calculation leaves out thermal and zero-point expansion."]}, "run_times": {"this_property": ["HSE06 single point with band energies (62 atoms, 12 k-points, bands at 8 k-points, spin-polarised): 1.9 min on 32 vCPUs (AMD EPYC)."]}}